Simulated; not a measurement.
{"formula": "Y3GeTe2", "space_group": "C2/c", "property": "plasma frequency and Fermi velocity", "method": {"name": "r²SCAN+rVV10", "program": "The DFT code and BoltzTraP2 26.3.1", "known_error": "In our tests on 28 metals, its plasma frequencies missed the measured ones by 13% in the median and were mostly too high, most of all in the magnets Fe and FeSn, at 1.7 and 2.6 times the measured."}, "notes": ["BoltzTraP2 interpolated the bands from 491 irreducible k-points. The sums over the Fermi surface are at 300 K, without spin–orbit coupling. The plasma frequency is Drude's, unscreened. All electrons are taken to have one mean free path λ, which isn't calculated. Correlations that make electrons heavier are left out."], "values": {"plasma_frequency_eV": 3.51, "rms_fermi_velocity_1e5_m_per_s": 6.45, "resistivity_times_mean_free_path_1e-16_ohm_m2": 26.6, "lowest_plasma_frequency_eV": 3.26, "highest_plasma_frequency_eV": 3.76, "resistivity_times_mean_free_path_along_best_axis_1e-16_ohm_m2": 23.0, "resistivity_times_mean_free_path_along_worst_axis_1e-16_ohm_m2": 30.2}, "structure": {"cell": {"a": 7.504, "b": 12.808, "c": 7.382, "beta": 109.65}, "sites": [["Y", "4c", 0.25, 0.25, 0], ["Y", "8f", 0.2172, 0.0738, 0.4954], ["Ge", "4e", 0, 0.9106, 0.25], ["Te", "4e", 0, 0.2586, 0.25], ["Te", "4e", 0, 0.581, 0.25]], "relaxed_in": "r²SCAN+rVV10", "starting_structure": "a calculated one from the Alexandria database"}, "ground_state": {"method": "r²SCAN+rVV10", "program": "dft", "energy_above_hull_meV_per_atom": 15, "magnetic_order": "none"}, "notes_on_the_results": {"notes": ["The plasma frequency is 3.76 eV along b, 3.49 at 5° from the normal to the ab plane and 3.26 at 5° from a, with a root mean square of 3.51. On their own k-mesh, these sums have 0.32 states per eV and atom at the Fermi level.", "The resistivity times λ is 23.0 × 10⁻¹⁶ Ω m² along b, 27.5 normal to the ab plane and 30.2 along a, with a harmonic mean of 26.6.", "The remaining notes are on the crystal's structure and ground state.", "The crystal lies 15 meV per atom above another structure of this formula, one built by analogy with a form of Ce₃GeTe₂, in space group C2/m."]}, "run_times": {"this_property": ["r²SCAN+rVV10 single point with band energies, 5 runs (12 atoms, 135 k-points): from 24 s (bands at 183 k-points) to 47 s (bands at 320 k-points) on 16 vCPUs (Intel Xeon), summing to 3.0 min.", "BoltzTraP2, band interpolation and Boltzmann transport, 3 runs (12 atoms): from 5 s (4 bands, 183 irreducible k-points) to 6 s (4 bands, 491 irreducible k-points) on 4 vCPUs (Intel Xeon), summing to 17 s.", "Together these used 48 vCPU-minutes."]}}